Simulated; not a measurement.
{"formula": "RbNaY2F8", "space_group": "Pmmm", "property": "band gap", "method": {"name": "HSE06, without phonons or spin–orbit coupling, but for the values that name the coupling", "program": "dft"}, "notes": ["Coordinates of k are in the reciprocal axes of the conventional cell."], "structure": {"cell": {"a": 3.845, "b": 6.069, "c": 7.654}, "sites": [["Rb", "1a", 0, 0, 0], ["Na", "1c", 0, 0, 0.5], ["Y", "2t", 0.5, 0.5, 0.256], ["F", "2o", 0.5, 0.302, 0], ["F", "2p", 0.5, 0.2815, 0.5], ["F", "4u", 0, 0.2925, 0.2643]], "relaxed_in": "r²SCAN", "starting_structure": "a calculated one from the Alexandria database"}, "values": {"band_gap_eV": 8.61, "gap_type": "indirect", "valence_top_at": "zone-boundary point k = (0.5, 0, 0)", "conduction_bottom_at": "Γ", "least_direct_gap_eV": 8.94, "least_direct_gap_at": "Γ", "band_gap_with_spin_orbit_eV": 8.61}, "ground_state": {"method": "r²SCAN", "program": "dft", "energy_above_hull_meV_per_atom": 66, "band_gap_eV": 7.19, "magnetic_order": "none"}, "notes_on_the_results": {"notes": ["Spin–orbit coupling doesn't change the gap in r²SCAN on this structure, and so is taken not to change HSE06's."], "on_the_method": {"known_error": "In our tests on 19 halides to which it gave over 6 eV, HSE06 was 2 eV narrower than the measured gap on average."}}, "run_times": {"this_property": ["HSE06 single point with band energies (12 atoms, 45 k-points, bands at 9 k-points): 6 s on 16 vCPUs (AMD EPYC).", "r²SCAN+SOC single point with band energies (12 atoms, 48 k-points, with a search for the band edges over many further k-points): 14 s on 16 vCPUs (Intel Xeon).", "Together these used 5.3 vCPU-minutes.", "Of these, the runs added for a study of the band edges with spin–orbit coupling (methods run: r²SCAN+SOC) used 3.7 vCPU-minutes.", "A calculation may also rest on runs that weren't added for it."]}}